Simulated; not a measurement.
{"material": "amorphous HfAl₂O₅", "defect": "holes trapped by the film itself, singly and as a closed-shell pair", "method": "These results are calculated by density functional theory, in the hybrid HSE06 unless a key names another functional. The film is modelled by 6 periodic cells, with no surface, which were chosen from 8 for a low energy and a wide gap. First the learned potential PET-MAD-S 1.6 quenched them from the melt at about 70 K/ps, with springs to keep hot anions from pairing. r²SCAN then aged each by keeping whichever of over 100 local disturbances lowered it, and r²SCAN+rVV10 relaxed it to zero stress. Plain r²SCAN then relaxed its atoms once more. Each site is one cell, with the deepest trap that was found in it at each charge. A pair can lie elsewhere than a single carrier, or switch several bonds, so U needn't be one trap's. Our plane-wave PAW DFT code relaxed each charge at fixed volume and spin, first in r²SCAN (500 eV) from distorted starts and from the neighbouring charges' structures, and then in HSE06 (450 eV) from the best of those, at the k-point (¼, ¼, ¼), with Γ too for the band edges. Spin–orbit coupling and zero-point motion are left out. Charged cells have Kumagai and Oba's correction, and vertical levels that of Gake et al., both in our own code, with the film's dielectric constants from perturbation theory in r²SCAN, at Γ in one to three of its cells.", "known_error": "In our tests, mostly on vacancies, H and main-group guests in oxides and nitrides, a site's thermodynamic level in HSE06 moved by 0.05 eV in VASP at the same structures (root mean square), by 0.2 in a cell four times as large, and by 0.2 with 60% more starts, which moved a mean of six sites by 0.1. Most hardly moved, and a few by 1 eV or more. Those starts moved HSE06's vertical levels by 0.4 eV, and formation energies in both HSE06 and r²SCAN by 0.2, apart from two sites in Si₃N₄. Where we compared them, HSE06's gaps of such cells lay from about 1.5 eV under measured ones (SiO₂ and AlN) to about 1 over (Nb₂O₅), so whether a level near an edge is in a real film's gap isn't settled.", "check_against_measurements": "In HSE06, eleven vertical levels in amorphous oxides were 0.9 eV from measured absorption, photoemission and detrapping energies (root mean square), which misses our bar of 0.6, though an absorption also has the attraction that these leave out. The error in a change was 1.2 eV, against 2.1 for predicting none. HSE06's thermodynamic levels in two silicate glasses failed against redox potentials in melts: under 80% of pairs were in order, and changes were worse than predicting none. A melt compensates each charge and these cells don't, and the errors follow the defect's charge, by about 1 eV for each unit.", "definitions": "A level is the Fermi level at which two relaxed charges are equal in energy, whatever barrier lies between them. A vertical level keeps the atoms of its first charge, and has no attraction between electron and hole. Each method's edges are its own highest filled and lowest empty levels of the same cell with nothing added. They can be tail states, and they and the film's own traps can lie on the miscoordinated atoms that a fast quench leaves. U is the level at which a charge gains an electron less that at which it loses one. A carrier counts as spread if under about half of it lies in a sphere of 15 atoms' volume. So small a cell can't hold a shallow, hydrogen-like state. A state with no unpaired electron is spin-restricted. Each method has its own state of each charge, which is the lowest that it found, except that one with a spread carrier has to be 0.7 eV lower to count. Charges that weren't tried can be lower, as the film itself can trap further carriers. A bond is any contact within 0.45 Å of the covalent radii's sum that no third atom bridges at over 80°. An atom's spin or share is that in its Voronoi cell.", "charges_tried": ["+2", "+1", "0"], "site": "4 of 6", "the_host_cells_atoms_by_number_of_bonds_in_r2scan": {"Al": {"4": 11, "5": 14, "6": 3}, "Hf": {"5": 1, "6": 5, "7": 7, "8": 1}, "O": {"3": 56, "4": 14}}, "structure_before_relaxing_made_from_the_r2scan_host": {"lattice_angstrom": [[10.934, -0.14, -0.253], [-0.141, 10.723, 0.307], [-0.256, 0.307, 10.741]], "positions_angstrom": {"Al1": [0.9, 2.64, 5.91], "Al2": [6.84, 1.38, 4.79], "Al3": [3.0, 7.56, 7.32], "Al4": [10.13, 5.94, 3.9], "Al5": [8.46, 6.09, 8.1], "Al6": [3.9, 10.09, 0.85], "Al7": [1.89, 6.0, 2.63], "Al8": [7.35, 5.9, 5.12], "Al9": [3.39, 3.3, 1.44], "Al10": [8.33, 7.01, 1.86], "Al11": [2.04, 9.38, 3.43], "Al12": [5.08, 3.22, 9.23], "Al13": [4.95, 5.26, 10.71], "Al14": [5.94, 6.22, 2.27], "Al15": [8.97, 0.22, 1.01], "Al16": [9.82, 8.04, 5.86], "Al17": [10.55, 1.04, 7.69], "Al18": [1.89, 9.73, 9.58], "Al19": [10.2, 8.96, 8.16], "Al20": [4.28, 7.53, 0.59], "Al21": [4.8, 0.83, 2.6], "Al22": [3.01, 4.69, 5.43], "Al23": [5.06, 3.91, 3.64], "Al24": [5.84, 6.25, 7.98], "Al25": [6.7, 0.94, -0.03], "Al26": [0.56, 5.75, 6.93], "Al27": [4.24, 2.04, 6.36], "Al28": [8.37, 3.32, 3.87], "Hf29": [4.0, 7.22, 4.4], "Hf30": [5.2, 9.39, 6.72], "Hf31": [0.33, 3.38, 2.32], "Hf32": [2.12, 2.41, 9.11], "Hf33": [7.44, 0.82, 7.65], "Hf34": [1.56, 6.05, 10.22], "Hf35": [10.25, 0.5, 3.95], "Hf36": [8.27, 3.82, 0.59], "Hf37": [10.69, 8.16, 0.79], "Hf38": [6.69, 8.68, 10.14], "Hf39": [0.94, 0.61, 0.81], "Hf40": [10.09, 3.58, 8.93], "Hf41": [7.44, 9.19, 4.22], "Hf42": [1.86, 10.45, 6.56], "O43": [3.47, 10.21, 2.67], "O44": [1.66, 6.58, 8.1], "O45": [9.22, 10.41, 8.23], "O46": [0.13, 1.85, 9.86], "O47": [1.21, 11.11, 8.51], "O48": [4.93, 4.64, 1.82], "O49": [6.63, 3.05, 3.89], "O50": [6.11, 0.31, 3.58], "O51": [8.25, 7.4, 5.01], "O52": [1.39, 4.44, 6.02], "O53": [7.1, 5.65, 6.84], "O54": [1.16, 10.37, 4.58], "O55": [1.91, 2.19, 1.54], "O56": [6.97, 10.4, 6.09], "O57": [7.01, 7.81, 2.64], "O58": [2.44, 1.8, 5.98], "O59": [3.19, 5.27, 3.77], "O60": [5.22, 0.73, 0.87], "O61": [6.11, 3.84, 10.69], "O62": [9.22, 3.45, 2.39], "O63": [10.06, 10.07, 0.39], "O64": [6.19, 1.78, 9.06], "O65": [8.75, 7.68, 0.3], "O66": [9.27, 7.61, 7.56], "O67": [0.29, 8.8, 9.83], "O68": [1.02, 6.71, 1.07], "O69": [3.43, 6.35, 10.47], "O70": [-0.01, 1.0, 6.14], "O71": [8.74, 4.92, 4.53], "O72": [2.76, 9.15, 8.17], "O73": [6.19, 1.91, 6.39], "O74": [0.29, 9.06, 6.97], "O75": [4.41, 7.23, 2.35], "O76": [7.53, 10.19, 0.2], "O77": [0.53, 2.8, 7.7], "O78": [6.3, 9.81, 8.47], "O79": [2.5, 0.6, 10.35], "O80": [4.18, 0.24, 6.24], "O81": [8.42, 4.79, 9.39], "O82": [3.49, 6.19, 6.14], "O83": [5.21, 9.02, 0.2], "O84": [3.61, 3.36, 10.44], "O85": [7.11, 7.07, 8.9], "O86": [5.04, 4.98, 8.83], "O87": [10.49, 1.15, 1.88], "O88": [10.36, 3.62, 0.23], "O89": [-0.1, 6.77, 5.61], "O90": [3.15, 8.67, 5.77], "O91": [0.32, 2.59, 4.22], "O92": [8.98, 2.14, 7.96], "O93": [8.61, 1.71, 4.59], "O94": [10.08, 5.15, 7.61], "O95": [7.62, 5.42, 1.79], "O96": [0.99, 9.52, 2.05], "O97": [8.11, 1.76, 0.65], "O98": [5.64, 8.34, 5.02], "O99": [4.2, 2.47, 2.83], "O100": [4.32, 3.54, 5.32], "O101": [2.15, 4.62, 1.44], "O102": [9.31, 9.54, 5.07], "O103": [4.77, 7.62, 7.74], "O104": [9.88, 7.18, 2.62], "O105": [5.92, 6.62, 0.36], "O106": [5.86, 5.68, 4.08], "O107": [2.15, 7.62, 3.52], "O108": [1.23, 4.25, 9.55], "O109": [3.85, 2.57, 8.04], "O110": [8.52, 10.3, 2.91], "O111": [0.46, 5.19, 3.32], "O112": [2.63, 8.92, 11.02]}}, "gap_in_hse06_ev": 5.54, "gap_in_r2scan_ev": 4.41, "levels": [{"charges": "+2/+1", "above_valence_edge_in_hse06_ev": 0.99, "below_conduction_edge_in_hse06_ev": 4.55, "above_valence_edge_in_r2scan_ev": -0.17}, {"charges": "+1/0", "above_valence_edge_in_hse06_ev": 0.57, "below_conduction_edge_in_hse06_ev": 4.97, "above_valence_edge_in_r2scan_ev": -0.06}, {"charges": "+2/0", "above_valence_edge_in_hse06_ev": 0.78, "below_conduction_edge_in_hse06_ev": 4.76, "above_valence_edge_in_r2scan_ev": -0.12}], "vertical_levels": [{"from_charge": "+1", "to_charge": "0", "above_valence_edge_in_hse06_ev": 2.05, "below_conduction_edge_in_hse06_ev": 3.49}], "u_by_charge_in_hse06_ev": {"+1": -0.42}, "states_in_hse06": [{"charge": "+2", "unpaired_electrons": 0, "carriers": "bound", "lowest_of_the_charges_tried_at_fermi_levels": "below 0.78 eV", "correction_included_in_hse06_ev": 0.61, "new_bonds_between_anions": ["O74–O102 at 1.47 Å"], "trapped_pairs": [{"what": "two holes, in a new bond", "mainly_on": [{"atom": "O74", "bonds": "O at 1.47, Al at 1.89, Hf at 2.29 Å"}, {"atom": "O102", "bonds": "O at 1.47, Al at 1.75, Hf at 2.27 Å"}]}], "unpaired_electrons_tried_in_either_method": [0], "starts": {"HSE06": 2, "r²SCAN": 16}, "largest_force_ev_per_angstrom": 0.032, "relaxed_positions_of_atoms_that_moved_over_0.15_angstrom": {"Al15": [8.96, 0.17, 1.22], "Al16": [9.58, 7.74, 5.88], "Hf35": [10.38, 0.58, 4.03], "Hf41": [7.13, 9.2, 4.04], "Hf42": [2.01, 10.53, 6.54], "O51": [8.1, 7.55, 4.99], "O56": [7.04, 10.33, 5.96], "O72": [2.58, 9.11, 8.11], "O74": [0.12, 9.26, 6.82], "O76": [7.48, 10.1, 0.49], "O97": [8.06, 1.7, 0.86], "O102": [10.03, 9.4, 5.56], "O110": [8.73, 10.17, 3.22]}}, {"charge": "+1", "unpaired_electrons": 1, "carriers": "bound", "correction_included_in_hse06_ev": 0.16, "atoms_with_most_spin": [{"atom": "O74", "spin": 0.74, "bonds": "Al at 1.86, Al at 1.96, Hf at 2.27 Å"}, {"atom": "O102", "spin": 0.15, "bonds": "Al at 1.75, Hf at 2.07, Hf at 2.20 Å"}], "other_minima": [{"uncorrected_energy_over_this_in_hse06_ev": 0.14, "unpaired_electrons": 1}], "unpaired_electrons_tried_in_either_method": [1], "starts": {"HSE06": 6, "r²SCAN": 8}, "largest_force_ev_per_angstrom": 0.028, "relaxed_positions_of_atoms_that_moved_over_0.15_angstrom": {"Al16": [9.71, 7.93, 5.86], "O72": [2.59, 9.1, 8.12]}}, {"charge": "0", "unpaired_electrons": 0, "lowest_of_the_charges_tried_at_fermi_levels": "above 0.78 eV", "unpaired_electrons_tried_in_either_method": [0], "starts": {"HSE06": 2, "r²SCAN": 3}, "largest_force_ev_per_angstrom": 0.021}]}